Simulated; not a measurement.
{"formula": "La2CuAu3", "space_group": "Pmm2", "property": "relaxed structure and formation energy", "method": {"name": "r²SCAN", "program": "our DFT code", "known_error": "On alloys and other crystals with few anions or none in our tests, it missed measured formation enthalpies by 0.05 eV per atom and volumes by 1.5% on average. Its competing phases and elements may have used any of our builds. Put on one zero, their energies agreed within 0.13 meV per atom in nine of ten, but about one magnetic run in fifty ended in another state."}, "notes": ["A learned potential took the relaxation's first steps, and DFT finished it. No distortion of lower symmetry was looked for, except any that an order of spins or orbitals brings, so the crystal may be unstable against one.", "The values with spin–orbit coupling rest on a further run, with no atom moved. All the others leave it out. In our tests on six compounds, our DFT code and VASP differed by 0.01 eV per atom on average in the coupling's effect on the formation energy.", "The hull is built from a list of measured and predicted phases of these elements, in the same method. Most of those were relaxed by a learned potential and then loosely by DFT, which in a few left the potential's cell as it was.", "In our tests the cohesive energies of 22 transition metals missed by 0.4 eV per atom on average, and a compound carries its elements' errors in proportion.", "The states at the Fermi level are averaged over about 0.1 eV.", "A label such as La1 counts that element's sites, in the structure's order.", "The formation energy is relative to double hcp La, fcc Cu and fcc Au.", "Our list of phases has no other structure of this formula, so none was compared."], "values": {"formation_energy_eV_per_atom": -0.749, "energy_above_hull_meV_per_atom": 0, "cohesive_energy_eV_per_atom": 4.42, "band_gap_eV": 0.0, "states_at_fermi_level_per_eV_per_atom": 0.65, "unenhanced_sommerfeld_coefficient_mJ_per_K2_per_mol_of_atoms": 1.53, "density_g_per_cm3": 10.95, "volume_Å3_per_atom": 23.55, "magnetic_order": "none", "formation_energy_with_spin_orbit_eV_per_atom": -0.767, "band_gap_with_spin_orbit_eV": 0.0, "states_at_fermi_level_with_spin_orbit_per_eV_per_atom": 0.65, "dimensions_of_bonding": 3, "is_polar": true, "nearest_neighbours_Å": {"Cu–Au": 2.57, "Au–Au": 2.78, "La–Au": 3.18, "La–Cu": 3.24}, "neighbours": {"La1": "2 Cu at 3.24 Å, 10 Au (4 at 3.26, 4 at 3.32 and 2 at 3.46 Å) and 2 La at 3.82 Å", "La2": "8 Au (2 at 3.18, 4 at 3.21 and 2 at 3.35 Å), 4 Cu at 3.29 Å and 2 La at 3.82 Å", "Cu": "3 Au at 2.57 Å and 6 La (2 at 3.24 and 4 at 3.29 Å)", "Au1": "1 Cu at 2.57 Å, 2 Au at 2.78 Å and 6 La (4 at 3.21 and 2 at 3.46 Å)", "Au2": "2 Cu at 2.57 Å, 1 Au at 2.78 Å and 6 La (2 at 3.18 and 4 at 3.32 Å)", "Au3": "3 Au at 2.78 Å and 6 La (4 at 3.26 and 2 at 3.35 Å)"}, "shortest_distances_of_other_pairs_Å": {"Cu–Cu": 3.82}, "lowest_mixture_of_other_formulas": [{"formula": "La3Cu2Au4", "space_group": "C2/m", "share_of_atoms": 0.75, "formation_energy_eV_per_atom": -0.705, "structure_is_from": "Alexandria"}, {"formula": "LaAu2", "space_group": "Imma", "share_of_atoms": 0.25, "formation_energy_eV_per_atom": -0.883, "structure_is_from": "the Materials Project"}], "energy_above_that_mixture_meV_per_atom": 0}, "structure": {"cell": {"a": 3.819, "b": 4.582, "c": 8.077}, "sites": [["La", "1a", 0, 0, 0], ["La", "1b", 0, 0.5, 0.4958], ["Cu", "1c", 0.5, 0, 0.3246], ["Au", "1c", 0.5, 0, 0.6426], ["Au", "1d", 0.5, 0.5, 0.1808], ["Au", "1d", 0.5, 0.5, 0.837]], "relaxed_in": "r²SCAN", "before_relaxation": {"source": "a calculated one from the Open Quantum Materials Database", "space_group": "Pmm2", "cell": {"a": 3.781, "b": 4.676, "c": 8.109}, "sites": [["La", "1a", 0, 0, 0], ["La", "1b", 0, 0.5, 0.4972], ["Cu", "1c", 0.5, 0, 0.323], ["Au", "1c", 0.5, 0, 0.6447], ["Au", "1d", 0.5, 0.5, 0.1821], ["Au", "1d", 0.5, 0.5, 0.8363]]}}, "notes_on_the_results": {"notes": ["The relaxed crystal is itself among the listed phases, one from OQMD.", "No lower state came from starting with parallel or opposed spins."]}, "run_times": {"relaxation_and_ground_state": ["The learned potential PET-MAD, first guess at the structure, which DFT may not use (6 atoms): 18 s on 4 vCPUs (AMD EPYC).", "Our DFT code, r²SCAN single point, 12 runs: from 12 s (6 atoms, 252 k-points, light settings) to 45 s (12 atoms, 120 k-points, spin-polarised, light settings) on 4 vCPUs (AMD EPYC), summing to 4.8 min.", "Our DFT code, r²SCAN single point (12 atoms, 126 k-points, spin-polarised, light settings): 21 s on 16 vCPUs (AMD EPYC).", "Our DFT code, r²SCAN relaxation (6 atoms, 280 k-points, 4 steps): 22 s on 4 vCPUs (AMD EPYC).", "Our DFT code, r²SCAN relaxation (6 atoms, 630 k-points, 5 steps): 17 s on 16 vCPUs (AMD EPYC).", "Our DFT code, r²SCAN single point with band energies (6 atoms, 320 k-points, bands at 282 k-points): 10 s on 16 vCPUs (AMD EPYC).", "Our DFT code, r²SCAN single point with density of states (6 atoms, 120 k-points, 960-point k-mesh for the density of states): 24 s on 4 vCPUs (AMD EPYC).", "Our DFT code, r²SCAN+SOC single point with density of states (6 atoms, 120 k-points, 960-point k-mesh for the density of states): 28 s on 16 vCPUs (AMD EPYC).", "Together these used 44 vCPU-minutes."]}}